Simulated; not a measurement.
{"formula": "Y3ScO6", "space_group": "Ia-3", "property": "surface energy and band edges", "of": {"face": "(2 0 1)", "termination": "Y, with YO2 at 0.15 Å beneath it as cut"}, "method": {"name": "r²SCAN on a slab", "program": "dft", "known_error": "In our r²SCAN tests on ten faces, ionisation energies were 0.8 eV too low on average and up to 1.7 (MgO and ZnO), and seven faces' affinities 0.4 eV off on average and up to 1.2; the surface energy is untested."}, "notes": ["The band edges are the crystal's own, and leave out the face's states in the gap.", "The cut breaks 13.2 Y–O (2.25 to 2.29 Å) and 4.9 Sc–O (2.17 Å) bonds per nm², for the two new faces together.", "The slab is bare and stoichiometric. A learned potential (PET-OMat) chose its cut and starting positions, from which r²SCAN relaxed it, with its middle held. A reconstruction may have been missed.", "The remaining notes are on the crystal's structure and ground state.", "The gap in r²SCAN is typically 20 to 30% too narrow, by our tests."], "caution": "The crystal's structure or ground state is in some doubt; see the notes after the results.", "structure": {"cell": {"a": 10.421}, "sites": [["Y", "24d", 0.2856, 0, 0.25], ["Sc", "8a", 0, 0, 0], ["O", "48e", 0.0921, 0.1357, 0.6277]], "relaxed_in": "r²SCAN", "starting_structure": "an ordered model of a disordered alloy, made by putting other elements into a structure from the Materials Project or the Crystallography Open Database and relaxing it with the learned potential PET-OMat", "slab": {"atoms": 320, "thickness_A": 18.6, "surface_cell": {"a": 10.42, "b": 23.3, "gamma": 90.0}}}, "values": {"surface_energy_J_per_m2": 1.89, "ionisation_energy_eV": 5.13, "electron_affinity_eV": 0.8, "gap_at_face_eV": 2.33, "filled_surface_states_above_valence_top_eV": 1.08, "empty_surface_states_below_conduction_bottom_eV": 0.92, "tensile_surface_stress_averaged_over_directions_N_per_m": -0.4, "outer_atoms_move_out_from_slab_middle_A": {"Y": -0.03}}, "ground_state": {"method": "r²SCAN", "program": "dft", "energy_above_hull_meV_per_atom": 29, "magnetic_order": "none"}, "notes_on_the_results": {"notes": ["A calculation of the band edges in HSE06 failed.", "The remaining notes are on the crystal's structure and ground state.", "The crystal lies 29 meV per atom above another structure of this formula, one built by analogy with a form of Ho₃ScO₆, in space group R-3."]}, "run_times": {"this_property": ["The learned potential PET-OMat, first guess at the structure, which DFT may not use (40 atoms): 9 s on 4 vCPUs (AMD EPYC).", "The learned potential PET-OMat, screening and relaxations of candidate slabs, 5 runs: from 15 s (at most 128 atoms) to 4.4 min (at most 200 atoms, 5 faces) on 16 vCPUs, summing to 14 min.", "r²SCAN relaxation in a fixed cell, 6 runs (cell with vacuum): from 41 s (80 atoms, 4 k-points, 5 steps) to 6.4 min (320 atoms, 2 k-points, 8 steps) on 16 vCPUs (AMD EPYC), summing to 16 min.", "r²SCAN single point, 11 runs: from 19 s (40 atoms, 22 k-points) to 4.8 min (320 atoms, 2 k-points, cell with vacuum) on 16 vCPUs, summing to 18 min.", "r²SCAN single point, 2 runs (40 atoms): 23 s (32 k-points) and 59 s (36 k-points) on 4 vCPUs.", "r²SCAN single point with band energies, 3 runs (cell with vacuum): from 3.1 min (120 atoms, 9 k-points, bands at 14 k-points) to 9.0 min (320 atoms, 2 k-points, bands at 9 k-points) on 16 vCPUs (AMD EPYC), summing to 16 min.", "r²SCAN single point with band energies, 2 runs (40 atoms, bands at 1 k-point): 15 s (2×2×2 k-mesh) and 18 s (3×3×3 k-mesh) on 4 vCPUs (AMD EPYC).", "HSE06 single point with band energies (40 atoms, 2×2×2 k-mesh, bands at 1 k-point): 32 s on 16 vCPUs (AMD EPYC).", "HSE06 single point, 2 runs (cell with vacuum): 15 min (160 atoms, 1 k-point) and 50 min (80 atoms, 4 k-points) on 16 vCPUs (AMD EPYC).", "HSE06 single point, out of memory (200 atoms, 2 k-points, cell with vacuum): 2.0 min on 16 vCPUs (AMD EPYC).", "Together these used 35 vCPU-hours.", "These runs were for 3 cuts of its faces together."]}}